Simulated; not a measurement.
{"material": "Sc₃CoC₄ on AlSb(110)", "family": "metallic compounds on III–V and II–VI semiconductors", "design": {"semiconductor": "AlSb", "face": "(110)", "contact": "Sc3CoC4"}, "name": "Sc₃CoC₄ on AlSb(110)", "semiconductor": "AlSb", "semiconductor_face": "(110)", "contact": "Sc3CoC4", "contact_structure": "relaxed from COD 4109719", "contact_space_group": "Immm", "spin": "none, so any magnetic order is left out", "terminating_element": null, "segregated_element": null, "method": "Periodic cells of alternating semiconductor and contact, each with two interfaces and its own orientation of the contact, which takes the strain. The learned potential PET-MAD chose each cell's endings and arrangement. Our DFT code then relaxed all but the semiconductor's middle in r²SCAN (PAW, 480 eV). A barrier joins r²SCAN's Fermi level to the bulk's HSE06 band edges through the electrostatic potential in that middle, with spin–orbit coupling in the valence edge. It and the interface energy are means of the cell's two interfaces. The interface energy is against the bulk semiconductor and the strained contact, whose strain energy is the learned potential's, at the chemical potentials given, which are in the middle of any range that is left free, and against the pure element for any added atoms. That with no reservoir has each cell at the potentials that favour it least, of those that the two crystals allow. A relaxation has settled once its forces are under 0.12 eV/Å and the next step promises under 0.03 eV, or once they are under 0.35 eV/Å and two steps have gained under 0.03 eV.", "check_against_measurements": {"summary": "This method failed its comparison with measurements on such contacts. Against 47 published barriers of cleanly laid contacts on III–V crystals, nearly all pure metals and two on an antimony-covered face, it was 0.30 eV off (root mean square), and 0.19 eV too low on average. The difference between two contacts on one crystal was 0.22 eV off, which is worse than the 0.17 eV of predicting none, though the difference between two semiconductors under one metal did beat that. These compounds, the ordered alloys and interface energies are unchecked. So these values are this method's, and aren't known to be a real contact's.", "properties": {}}, "notes": ["with one cell, the barrier is that of the arrangement found, and another search could give a different one", "every interface is clean and at 0 K; the search lets the outer 3 to 4 Å of each crystal mix, which for a reactive metal can take up most or all of the contact, as that may be only 11 Å thick", "the search is short and can miss the lowest arrangement, and the barriers have no image lowering or band bending", "the k-mesh is shifted to leave out the zone's centre, so states at a band's very edge aren't sampled; a negative barrier means that the Fermi level lies in the band, and its size is rough", "VASP supplied the band edges' small steps from the k-mesh to the true extrema, and the spin–orbit shift"], "caution": "Some of these results are doubtful; see the notes after them.", "electron_barrier_eV": 0.85, "hole_barrier_eV": 0.72, "hse06_band_gap_eV": 1.57, "interface_energy_J_per_m2": 0.26, "interface_energy_with_no_reservoir_J_per_m2": 1.34, "values_are": "means over the cells", "cells_without_a_result": 0, "barrier_standard_error_eV": 0.14, "barrier_standard_error_is": "from the 0.14 eV by which such a contact's cells usually scatter", "chemical_potentials_against_the_elements_eV": {"Al": -0.27, "Sb": -0.27, "Sc": -0.54, "Co": -1.63, "C": -0.41}, "cells": [{"contact_face": "(101)", "contact_strains_percent": [1.3, -0.3], "area_angstrom2": 108.0, "formula": "C48Al46Co12Sb52Sc48", "electron_barrier_eV": 0.85, "hole_barrier_eV": 0.72, "interface_energy_J_per_m2": 0.26, "rough_electron_barriers_at_the_semiconductors_upper_and_lower_faces_from_the_field_in_its_middle_eV": [0.94, 0.76], "k_mesh": [4, 2, 1], "largest_force_eV_per_angstrom": 0.106, "relaxation_settled": true, "thickest_mixed_layer_angstrom": 0.0, "contact_atoms": 108, "contact_atoms_over_3.6_angstrom_from_the_semiconductors": 83, "structure_from_the_learned_potential": {"lattice_angstrom": [[8.74, 0.0, 0.0], [0.0, 12.361, 0.0], [1.088, 6.19, 39.059]], "species": ["Sc", "Sc", "Sc", "Sc", "C", "C", "C", "C", "C", "C", "C", "C", "Co", "Co", "Co", "Co", "C", "C", "C", "C", "C", "C", "C", "C", "Sc", "Sc", "Sc", "Sc", "Sc", "Sc", "Sc", "Sc", "Sc", "Sc", "Sc", "Sc", "Sb", "Sb", "Sb", "Sb", "Al", "Al", "Sb", "Sb", "Sb", "Al", "Al", "Al", "Al", "Sb", "Al", "Al", "Al", "Sb", "Sb", "Sb", "Sb", "Al", "Sb", "Sb", "Al", "Al", "Al", "Al", "Sb", "Sb", "Al", "Al", "Al", "Al", "Sb", "Sb", "Sb", "Sb", "Al", "Al", "Al", "Al", "Sb", "Sb", "Sb", "Sb", "Al", "Al", "Al", "Al", "Sb", "Sb", "Sb", "Sb", "Al", "Al", "Al", "Al", "Sb", "Sb", "Sb", "Sb", "Al", "Al", "Al", "Al", "Sb", "Sb", "Sb", "Sb", "Al", "Al", "Al", "Al", "Sb", "Sb", "Sb", "Sb", "Sb", "Sb", "Sb", "Sb", "Al", "Al", "Al", "Al", "Al", "Al", "Al", "Al", "Sb", "Sb", "Sb", "Sb", "Sb", "Sb", "Sb", "Sb", "Sc", "Sc", "Sc", "Sc", "Sc", "Sc", "Sc", "Sc", "Sc", "Sc", "Sc", "Sc", "C", "C", "C", "C", "C", "C", "C", "C", "Co", "Co", "Co", "Co", "C", "C", "C", "C", "C", "C", "C", "C", "Sc", "Sc", "Sc", "Sc", "Sc", "Sc", "Sc", "Sc", "Sc", "Sc", "Sc", "Sc", "C", "C", "C", "C", "C", "C", "C", "C", "Co", "Co", "Co", "Co", "C", "C", "C", "C", "C", "C", "C", "C", "Sc", "Sc", "Sc", "Sc", "Sc", "Sc", "Sc", "Sc"], "cartesian_positions_angstrom": [[6.56, 0.07, -18.668], [2.19, 0.071, -18.653], [8.748, 6.238, -18.522], [4.367, 6.238, -18.522], [7.303, 10.277, -18.179], [5.81, 10.276, -18.182], [2.927, 10.262, -18.109], [1.446, 10.26, -18.114], [5.123, 4.108, -17.897], [7.988, 4.107, -17.898], [0.757, 4.114, -17.877], [3.613, 4.113, -17.884], [8.749, 8.869, -17.659], [4.368, 8.87, -17.659], [2.187, 2.684, -17.47], [6.557, 2.669, -17.472], [3.596, 1.236, -17.107], [0.778, 1.239, -17.102], [5.154, 1.23, -17.1], [7.96, 1.227, -17.102], [7.312, 7.494, -17.091], [5.802, 7.492, -17.094], [2.942, 7.537, -16.998], [1.433, 7.534, -17.002], [8.75, 11.486, -16.931], [4.371, 11.486, -16.932], [6.558, 5.349, -16.528], [2.186, 5.376, -16.489], [6.558, 9.508, -16.213], [4.397, 3.034, -16.03], [8.716, 3.033, -16.026], [2.188, 9.52, -16.076], [2.189, 0.8, -15.359], [6.558, 0.692, -15.365], [4.421, 7.601, -15.302], [8.7, 7.604, -15.299], [8.7, 10.751, -14.186], [4.414, 10.754, -14.187], [8.636, 4.995, -14.06], [4.483, 4.994, -14.06], [2.192, 3.475, -14.048], [6.555, 9.093, -13.539], [6.561, 1.681, -12.414], [2.193, 7.951, -12.324], [2.188, 1.514, -12.117], [4.475, 0.037, -11.999], [8.642, 0.033, -11.998], [0.15, 6.303, -11.769], [4.23, 6.3, -11.766], [6.561, 7.605, -11.465], [6.56, 3.054, -10.022], [2.189, 9.29, -9.975], [2.19, 2.994, -9.828], [4.353, 10.864, -9.821], [0.026, 10.861, -9.818], [0.037, 4.554, -9.796], [4.345, 4.552, -9.792], [6.557, 9.4, -9.561], [2.188, 7.756, -7.738], [6.558, 1.58, -7.736], [0.028, 6.165, -7.637], [4.345, 6.165, -7.636], [4.382, 0.02, -7.626], [8.729, 0.02, -7.625], [2.187, 1.518, -7.624], [6.559, 7.675, -7.557], [2.185, 3.09, -5.463], [2.185, 9.27, -5.463], [6.555, 3.09, -5.463], [6.555, 9.27, -5.463], [0.0, 10.816, -5.463], [0.0, 4.635, -5.463], [4.37, 10.816, -5.463], [4.37, 4.635, -5.463], [4.37, 6.18, -3.278], [4.37, 0.0, -3.278], [0.0, 6.18, -3.278], [0.0, 0.0, -3.278], [2.185, 1.545, -3.278], [2.185, 7.725, -3.278], [6.555, 1.545, -3.278], [6.555, 7.725, -3.278], [6.555, 9.27, -1.092], [6.555, 3.09, -1.092], [2.185, 9.27, -1.092], [2.185, 3.09, -1.092], [4.37, 4.635, -1.092], [4.37, 10.816, -1.092], [0.0, 4.635, -1.092], [0.0, 10.816, -1.092], [0.0, 0.0, 1.092], [0.0, 6.18, 1.092], [4.37, 0.0, 1.092], [4.37, 6.18, 1.092], [6.555, 7.725, 1.092], [6.555, 1.545, 1.092], [2.185, 7.725, 1.092], [2.185, 1.545, 1.092], [2.185, 3.09, 3.278], [2.185, 9.27, 3.278], [6.555, 3.09, 3.278], [6.555, 9.27, 3.278], [0.0, 10.816, 3.278], [0.0, 4.635, 3.278], [4.37, 10.816, 3.278], [4.37, 4.635, 3.278], [4.37, 6.18, 5.463], [4.37, 0.0, 5.463], [0.0, 6.18, 5.463], [0.0, 0.0, 5.463], [2.185, 1.545, 5.463], [2.185, 7.725, 5.463], [6.555, 1.545, 5.463], [6.555, 7.725, 5.463], [4.262, 10.764, 7.579], [8.632, 10.764, 7.579], [4.479, 4.59, 7.579], [0.109, 4.59, 7.579], [2.304, 3.061, 7.695], [6.675, 3.061, 7.695], [2.063, 9.234, 7.701], [6.433, 9.234, 7.701], [4.478, 0.066, 9.609], [0.108, 0.065, 9.61], [8.627, 6.241, 9.618], [4.257, 6.241, 9.618], [2.267, 1.593, 9.967], [6.637, 1.593, 9.967], [2.1, 7.77, 9.978], [6.47, 7.769, 9.978], [7.879, 4.658, 11.579], [0.855, 10.866, 11.589], [3.509, 4.659, 11.579], [5.225, 10.866, 11.589], [3.232, 8.765, 12.649], [1.131, 2.562, 12.646], [5.501, 2.561, 12.646], [7.603, 8.764, 12.648], [1.138, 6.312, 13.299], [5.508, 6.312, 13.299], [7.588, 0.122, 13.319], [3.218, 0.122, 13.319], [5.432, 10.414, 14.243], [7.673, 4.232, 14.232], [1.061, 10.414, 14.243], [3.303, 4.232, 14.232], [0.317, 8.248, 14.36], [4.688, 8.248, 14.361], [8.409, 2.057, 14.37], [4.038, 2.057, 14.371], [6.892, 2.072, 14.376], [6.209, 8.264, 14.372], [1.838, 8.264, 14.372], [2.522, 2.072, 14.376], [7.653, 6.912, 14.858], [3.283, 6.912, 14.859], [1.076, 0.721, 14.875], [5.445, 0.721, 14.874], [1.838, 5.517, 15.343], [6.208, 5.516, 15.34], [6.887, 11.688, 15.36], [2.516, 11.689, 15.36], [0.363, 5.523, 15.354], [3.997, 11.694, 15.369], [4.732, 5.523, 15.357], [8.367, 11.694, 15.369], [1.101, 3.33, 15.944], [3.265, 9.532, 15.978], [7.635, 9.53, 15.977], [5.47, 3.33, 15.944], [7.639, 1.219, 16.514], [1.093, 7.439, 16.492], [3.269, 1.219, 16.516], [5.463, 7.439, 16.492], [5.454, 11.466, 17.238], [7.652, 5.305, 17.187], [1.085, 11.466, 17.238], [3.281, 5.304, 17.186], [6.921, 3.112, 17.748], [0.359, 9.305, 17.808], [2.552, 3.106, 17.758], [4.727, 9.306, 17.811], [6.181, 9.308, 17.815], [8.367, 3.111, 17.747], [1.813, 9.309, 17.818], [3.996, 3.105, 17.757], [7.644, 7.923, 18.2], [1.091, 1.71, 18.218], [3.274, 7.922, 18.196], [5.453, 1.71, 18.218], [6.913, 0.298, 18.623], [0.368, 6.53, 18.572], [2.542, 0.303, 18.628], [4.732, 6.532, 18.579], [6.18, 6.53, 18.576], [8.368, 0.298, 18.625], [1.815, 6.532, 18.584], [3.998, 0.304, 18.63], [7.645, 10.52, 19.277], [1.102, 4.342, 19.111], [3.274, 10.525, 19.285], [5.455, 4.342, 19.11], [7.645, 2.167, 19.837], [1.09, 8.394, 19.913], [3.275, 2.164, 19.873], [5.458, 8.394, 19.912]]}, "structure_relaxed_in_r2scan": {"lattice_angstrom": [[8.74, 0.0, 0.0], [0.0, 12.361, 0.0], [1.095, 6.229, 39.156]], "species": ["Sc", "Sc", "Sc", "Sc", "C", "C", "C", "C", "C", "C", "C", "C", "Co", "Co", "Co", "Co", "C", "C", "C", "C", "C", "C", "C", "C", "Sc", "Sc", "Sc", "Sc", "Sc", "Sc", "Sc", "Sc", "Sc", "Sc", "Sc", "Sc", "Sb", "Sb", "Sb", "Sb", "Al", "Al", "Sb", "Sb", "Sb", "Al", "Al", "Al", "Al", "Sb", "Al", "Al", "Al", "Sb", "Sb", "Sb", "Sb", "Al", "Sb", "Sb", "Al", "Al", "Al", "Al", "Sb", "Sb", "Al", "Al", "Al", "Al", "Sb", "Sb", "Sb", "Sb", "Al", "Al", "Al", "Al", "Sb", "Sb", "Sb", "Sb", "Al", "Al", "Al", "Al", "Sb", "Sb", "Sb", "Sb", "Al", "Al", "Al", "Al", "Sb", "Sb", "Sb", "Sb", "Al", "Al", "Al", "Al", "Sb", "Sb", "Sb", "Sb", "Al", "Al", "Al", "Al", "Sb", "Sb", "Sb", "Sb", "Sb", "Sb", "Sb", "Sb", "Al", "Al", "Al", "Al", "Al", "Al", "Al", "Al", "Sb", "Sb", "Sb", "Sb", "Sb", "Sb", "Sb", "Sb", "Sc", "Sc", "Sc", "Sc", "Sc", "Sc", "Sc", "Sc", "Sc", "Sc", "Sc", "Sc", "C", "C", "C", "C", "C", "C", "C", "C", "Co", "Co", "Co", "Co", "C", "C", "C", "C", "C", "C", "C", "C", "Sc", "Sc", "Sc", "Sc", "Sc", "Sc", "Sc", "Sc", "Sc", "Sc", "Sc", "Sc", "C", "C", "C", "C", "C", "C", "C", "C", "Co", "Co", "Co", "Co", "C", "C", "C", "C", "C", "C", "C", "C", "Sc", "Sc", "Sc", "Sc", "Sc", "Sc", "Sc", "Sc"], "cartesian_positions_angstrom": [[6.551, 0.057, -18.723], [2.181, 0.059, -18.722], [8.735, 6.235, -18.606], [4.367, 6.235, -18.606], [7.29, 10.258, -18.199], [5.813, 10.26, -18.195], [2.914, 10.229, -18.123], [1.45, 10.23, -18.12], [5.098, 4.09, -17.939], [8.004, 4.09, -17.941], [0.739, 4.099, -17.941], [3.623, 4.098, -17.943], [8.739, 8.865, -17.67], [4.363, 8.865, -17.67], [2.181, 2.676, -17.572], [6.551, 2.666, -17.498], [3.603, 1.234, -17.228], [0.76, 1.234, -17.227], [5.123, 1.236, -17.194], [7.98, 1.236, -17.196], [7.282, 7.488, -17.166], [5.821, 7.489, -17.165], [2.919, 7.526, -17.065], [1.443, 7.527, -17.063], [8.738, 11.486, -16.964], [4.363, 11.486, -16.964], [6.551, 5.326, -16.542], [2.181, 5.368, -16.516], [6.552, 9.533, -16.23], [4.34, 2.987, -16.083], [8.761, 2.987, -16.083], [2.181, 9.502, -16.081], [2.18, 0.76, -15.435], [6.551, 0.711, -15.423], [4.436, 7.594, -15.367], [8.666, 7.593, -15.368], [8.677, 10.791, -14.218], [4.427, 10.791, -14.218], [8.657, 4.978, -14.133], [4.447, 4.978, -14.133], [2.182, 3.348, -14.063], [6.551, 9.032, -13.586], [6.552, 1.672, -12.401], [2.181, 7.96, -12.341], [2.182, 1.527, -12.04], [4.464, 0.038, -12.028], [8.64, 0.038, -12.028], [0.155, 6.286, -11.845], [4.209, 6.286, -11.846], [6.552, 7.566, -11.495], [6.552, 3.054, -10.032], [2.183, 9.293, -9.978], [2.182, 3.016, -9.792], [4.354, 10.863, -9.83], [0.011, 10.863, -9.83], [0.026, 4.577, -9.816], [4.338, 4.577, -9.817], [6.553, 9.377, -9.604], [2.184, 7.756, -7.728], [6.554, 1.585, -7.729], [0.02, 6.168, -7.646], [4.347, 6.167, -7.647], [4.38, 0.016, -7.634], [8.727, 0.016, -7.635], [2.184, 1.519, -7.606], [6.554, 7.69, -7.561], [2.185, 3.09, -5.463], [2.185, 9.27, -5.463], [6.555, 3.09, -5.463], [6.555, 9.27, -5.463], [0.0, 10.816, -5.463], [0.0, 4.635, -5.463], [4.37, 10.816, -5.463], [4.37, 4.635, -5.463], [4.37, 6.18, -3.278], [4.37, 0.0, -3.278], [0.0, 6.18, -3.278], [0.0, 0.0, -3.278], [2.185, 1.545, -3.278], [2.185, 7.725, -3.278], [6.555, 1.545, -3.278], [6.555, 7.725, -3.278], [6.555, 9.27, -1.092], [6.555, 3.09, -1.092], [2.185, 9.27, -1.092], [2.185, 3.09, -1.092], [4.37, 4.635, -1.092], [4.37, 10.816, -1.092], [0.0, 4.635, -1.092], [0.0, 10.816, -1.092], [0.0, 0.0, 1.092], [0.0, 6.18, 1.092], [4.37, 0.0, 1.092], [4.37, 6.18, 1.092], [6.555, 7.725, 1.092], [6.555, 1.545, 1.092], [2.185, 7.725, 1.092], [2.185, 1.545, 1.092], [2.185, 3.09, 3.278], [2.185, 9.27, 3.278], [6.555, 3.09, 3.278], [6.555, 9.27, 3.278], [0.0, 10.816, 3.278], [0.0, 4.635, 3.278], [4.37, 10.816, 3.278], [4.37, 4.635, 3.278], [4.37, 6.18, 5.463], [4.37, 0.0, 5.463], [0.0, 6.18, 5.463], [0.0, 0.0, 5.463], [2.185, 1.545, 5.463], [2.185, 7.725, 5.463], [6.555, 1.545, 5.463], [6.555, 7.725, 5.463], [4.264, 10.761, 7.573], [8.633, 10.76, 7.573], [4.483, 4.583, 7.572], [0.113, 4.584, 7.573], [2.307, 3.051, 7.705], [6.678, 3.052, 7.705], [2.069, 9.23, 7.707], [6.438, 9.229, 7.707], [4.47, 0.042, 9.622], [0.1, 0.041, 9.621], [8.65, 6.22, 9.629], [4.28, 6.219, 9.627], [2.26, 1.562, 9.978], [6.632, 1.562, 9.978], [2.12, 7.742, 9.986], [6.49, 7.742, 9.986], [7.962, 4.632, 11.598], [0.8, 10.838, 11.609], [3.594, 4.63, 11.595], [5.17, 10.838, 11.609], [3.216, 8.8, 12.668], [1.148, 2.584, 12.669], [5.519, 2.582, 12.668], [7.588, 8.797, 12.668], [1.132, 6.383, 13.302], [5.504, 6.386, 13.302], [7.606, 0.183, 13.326], [3.236, 0.184, 13.327], [5.436, 10.463, 14.254], [7.67, 4.276, 14.239], [1.067, 10.463, 14.254], [3.3, 4.277, 14.235], [0.335, 8.283, 14.402], [4.703, 8.283, 14.401], [8.4, 2.09, 14.408], [4.029, 2.09, 14.41], [6.913, 2.114, 14.435], [6.196, 8.309, 14.434], [1.826, 8.307, 14.434], [2.544, 2.113, 14.437], [7.65, 6.945, 14.862], [3.279, 6.945, 14.861], [1.087, 0.76, 14.886], [5.457, 0.76, 14.885], [1.814, 5.551, 15.328], [6.185, 5.554, 15.33], [6.917, 11.725, 15.354], [2.547, 11.724, 15.354], [0.362, 5.574, 15.367], [4.008, 11.744, 15.389], [4.734, 5.572, 15.363], [8.377, 11.743, 15.387], [1.1, 3.349, 15.992], [3.266, 9.548, 16.018], [7.636, 9.548, 16.014], [5.47, 3.35, 15.991], [7.643, 1.258, 16.582], [1.095, 7.479, 16.566], [3.272, 1.256, 16.585], [5.462, 7.479, 16.565], [5.459, 11.49, 17.268], [7.649, 5.327, 17.216], [1.086, 11.489, 17.268], [3.279, 5.326, 17.212], [6.918, 3.138, 17.789], [0.351, 9.337, 17.841], [2.548, 3.134, 17.799], [4.725, 9.337, 17.841], [6.198, 9.339, 17.848], [8.379, 3.136, 17.786], [1.825, 9.339, 17.847], [4.008, 3.132, 17.794], [7.647, 7.939, 18.226], [1.092, 1.733, 18.248], [3.277, 7.936, 18.225], [5.459, 1.733, 18.248], [6.914, 0.326, 18.659], [0.363, 6.537, 18.599], [2.542, 0.331, 18.666], [4.728, 6.539, 18.601], [6.188, 6.536, 18.599], [8.377, 0.326, 18.659], [1.822, 6.538, 18.602], [4.009, 0.332, 18.666], [7.646, 10.546, 19.31], [1.098, 4.373, 19.168], [3.276, 10.548, 19.303], [5.454, 4.373, 19.168], [7.646, 2.214, 19.847], [1.086, 8.399, 19.891], [3.276, 2.201, 19.872], [5.466, 8.398, 19.891]]}}], "notes_on_the_results": {"notes": ["in cell 1 the two interfaces together are rich in the semiconductor's anions, as the search could choose among a face's endings and add atoms; a real contact with fewer to draw on could have another barrier", "the search could add or remove atoms at the chemical potentials given, as if from a reservoir, and the interface energy includes what that gained; had the two crystals been their only source, with pure elements left over, the same cells would give 1.34 J/m², or less if those elements reacted in turn"]}, "run_times": ["structure search with the learned potential PET-MAD, 5 runs (206 to 257 atoms): 919 to 1,414 s each on 16 vCPUs (AMD EPYC, Intel Xeon).", "r²SCAN relaxation in our DFT code (206 atoms): 730 s on 16 vCPUs (AMD EPYC).", "r²SCAN single point in our DFT code (206 atoms): 470 s on 60 vCPUs (Intel Xeon)."]}